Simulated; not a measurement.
{"formula": "Mn(BH4)2", "space_group": "I4_1/acd", "property": "magnetocrystalline anisotropy and orbital moments", "method": {"name": "r²SCAN with spin–orbit coupling, in the projected form, by second variation, without the spins' canting", "program": "dft", "known_error": "On insulators with first-row d³ or high-spin d⁵ ions in our tests, it missed the measured anisotropy by up to 0.35 meV per magnetic atom. On eight of those in the DFT code, second variation missed by up to 0.13 meV, which was half of that crystal's measured value, and gave the wrong sign for one with a tiny anisotropy. r²SCAN has no unique form for spins that can tilt. On 60 random magnets with small cells, in the DFT code but with older PAW data and coarser k-meshes, the spin–orbit part in its multicollinear form, which we trust less, differed from the projected form's by a median of 21%, and had the other sign for 6."}, "notes": ["These values belong to the calculated collinear order, which may well not be the real one, and another order would have others.", "In the calculated order, spins are opposed in half of the Mn–Mn pairs at 4.87 Å and in all at 5.42 Å. The real crystal's pattern can be another.", "The anisotropy is for 0 K, and includes the dipolar energy.", "The remaining notes are on the crystal's structure and ground state.", "r²SCAN can choose the wrong magnetic order, or give one to a crystal that really has none."], "caution": "Some of these results are doubtful; see the notes after them.", "structure": {"origin_choice": 2, "cell": {"a": 7.661, "c": 12.021}, "sites": [["Mn", "8a", 0, 0.25, 0.375], ["B", "16e", 0.0209, 0, 0.25], ["H", "32g", 0.0748, 0.0073, 0.8317], ["H", "32g", 0.1149, 0.1275, 0.2376]], "relaxed_in": "r²SCAN", "starting_structure": "a calculated one from the Materials Project"}, "values": {"anisotropy_constant_MJ_per_m3": -0.012, "anisotropy_energy_meV_per_magnetic_atom": -0.0066, "easy_plane_at_right_angles_to": "c", "direction_is_clear_of_the_known_error": false}, "ground_state": {"method": "r²SCAN", "program": "dft", "energy_above_hull_meV_per_atom": 0, "magnetic_order": "antiferromagnetic"}, "notes_on_the_results": {"notes": ["Spin–orbit coupling is added to the collinear state by second variation. In r²SCAN the spin moments within atomic spheres are Mn ±3.95 μB. Without spin–orbit coupling, and on a rough k-mesh, the gap is about 3.5 eV.", "The spins come out lying in the plane at right angles to c. Along c they cost 0.0066 meV per magnetic atom more, so K = −0.0120 MJ/m³. K is less than semilocal functionals usually miss by in an insulator, so which direction is easier isn't settled.", "In meV per magnetic atom, the energy along [1 −1 0] less that along c is made of −0.0073 from spin–orbit coupling in second variation and +0.0007 from the dipolar fields between the atoms (without a sample's shape). Half the change in each element's spin–orbit energy is Mn −0.0071, B −0.0001, H +0.0000. That splits what two elements cause together equally between them, and would add up to the first part if second order were exact.", "Orbital moments projected on orthogonalised (Löwdin) atomic orbitals are all under 0.002 μB.", "The dipolar part is summed over the spin density of the run without spin–orbit coupling. It leaves out each atom's field on itself, taking an atom to be all the points that lie nearest to it. With touching spheres as the atoms, it would be +0.0041 meV per magnetic atom, in place of +0.0007.", "In its projected form, r²SCAN sees the spin density only along the direction that is being tested, so a tilt of the spins away from that direction has no exchange field. Symmetry lets the spins cant when they lie along some of these directions. The projected form leaves out the energy of that canting, which can exceed the whole anisotropy, and reverse its sign. Second variation in the multicollinear form, which includes canting but can also give an ion a false anisotropy, above all one of spin ½, would make the whole energy along [1 −1 0] less that along c −0.0215 meV per magnetic atom, in place of −0.0066.", "The finest k-mesh has 216 points, with a smearing of 0.05 eV. The directions are compared by their free energies at that smearing. The PAW data and the cutoff, of 561 eV, are the defaults of the DFT code.", "The remaining notes are on the crystal's structure and ground state.", "The crystal's relaxation began in space group Fddd with 44 atoms in the primitive cell, and ended within 0.03 Å of the higher symmetry of space group I4_1/acd.", "Without a U, the gap in r²SCAN of a compound with moments on an open d shell can be several times too narrow."]}, "run_times": {"this_property": ["r²SCAN single point (44 atoms, 3×3×3 k-mesh, spin-polarised): 16 s on 4 vCPUs (Intel Xeon).", "NumPy and SciPy, dipolar sum over the spin density: 41 s on 4 vCPUs (Intel Xeon).", "r²SCAN single point with force-theorem magnetic anisotropy, continued from the converged state, 2 runs (44 atoms, 3×3×3 k-mesh, 6×6×6 k-mesh for the non-self-consistent bands, spin-polarised): 2.2 to 2.9 min each on 4 vCPUs (Intel Xeon).", "Together these used 25 vCPU-minutes."]}}